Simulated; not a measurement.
{"formula": "Ca4GeS5", "space_group": "I4", "property": "Seebeck coefficient against doping and temperature", "of": {"carriers": "holes"}, "method": {"name": "Boltzmann equation at a constant relaxation time, on HSE06's bands with spin–orbit coupling, as our own script fitted them to its levels and r²SCAN's", "program": "The DFT code and BoltzTraP2 26.3.1", "known_error": "In our only tests with gaps over 1 eV in r²SCAN, on three oxides and TiCoSb, whose gaps reach 2.2 eV, it fell short of all 14 measured coefficients, typically by a third."}, "notes": ["BoltzTraP2 interpolated the bands from 399 k-points that symmetry leaves distinct, and misses further points near the edges by about 1 meV.", "Each mass is that of one parabolic band with as many holes and the same conductivity or Seebeck coefficient.", "While one sign of carrier conducts, the coefficient depends on how the relaxation time changes with energy, and not on its length. The second set of values has scattering in proportion to the density of states, which in doped crystals missed measurements by more, nearly always falling short, and sometimes had the wrong sign.", "The highest power factor is sought among the dopings of 10¹⁷ to 10²¹ per cm³ that give the coefficient the carriers' own sign, and leave the Fermi level within 0.5 eV of the gap.", "Doping only moves the Fermi level in the static crystal's bands, which is crude at 10²¹ per cm³. Phonon drag and polarons are left out, and whether the crystal can be so doped or so heated isn't calculated.", "The remaining notes are on the crystal's structure and ground state.", "The gap in r²SCAN is typically 20 to 30% too narrow, by our tests."], "caution": "Some of these results are doubtful; see the notes after them.", "structure": {"cell": {"a": 8.962, "c": 5.683}, "sites": [["Ca", "8c", 0.1016, 0.3004, 0], ["Ge", "2a", 0, 0, 0.4717], ["S", "2a", 0, 0, 0.0505], ["S", "8c", 0.0996, 0.2984, 0.4984]], "relaxed_in": "r²SCAN", "starting_structure": "a calculated one from the Alexandria database"}, "values": {"net_doping_per_cm3": [1e+18, 1e+19, 1e+20, 1e+21], "seebeck_coefficient_microvolt_per_K": {"300 K": [627, 428, 233, 48], "600 K": [680, 482, 283, 79], "900 K": [703, 504, 305, 99]}, "seebeck_coefficient_with_scattering_by_density_of_states_microvolt_per_K": {"300 K": [590, 393, 209, 55], "600 K": [673, 475, 279, 85], "900 K": [701, 503, 304, 98]}, "seebeck_coefficient_by_axis_microvolt_per_K": {"a": {"300 K": [612, 414, 218, 20], "600 K": [659, 461, 262, 59], "900 K": [696, 497, 299, 116]}, "c": {"300 K": [628, 430, 235, 51], "600 K": [682, 484, 285, 81], "900 K": [704, 505, 306, 97]}}, "conductivity_over_relaxation_time_1e18_per_ohm_m_s": {"300 K": [0.035, 0.35, 3.5, 29], "600 K": [0.031, 0.31, 3.1, 26], "900 K": [0.027, 0.27, 2.7, 23]}, "conductivity_over_relaxation_time_by_axis_1e18_per_ohm_m_s": {"a": {"300 K": [0.0051, 0.051, 0.49, 3.2], "600 K": [0.0039, 0.039, 0.38, 2.6], "900 K": [0.0032, 0.032, 0.31, 2.4]}, "c": {"300 K": [0.095, 0.95, 9.4, 81], "600 K": [0.086, 0.86, 8.5, 73], "900 K": [0.076, 0.76, 7.5, 63]}}, "fermi_level_below_the_valence_band_top_eV": {"300 K": [-0.13, -0.07, 0.0, 0.12], "600 K": [-0.3, -0.18, -0.06, 0.12], "900 K": [-0.49, -0.31, -0.13, 0.1]}, "conductivity_mass_in_electron_masses": {"300 K": [0.8, 0.8, 0.81, 0.96], "600 K": [0.9, 0.91, 0.92, 1.1], "900 K": [1.0, 1.0, 1.0, 1.2]}, "seebeck_mass_in_electron_masses": {"300 K": [2.8, 2.8, 2.7, 1.6], "600 K": [2.1, 2.1, 2.1, 1.4], "900 K": [1.7, 1.7, 1.6, 1.2]}, "highest_power_factor_over_relaxation_time_1e10_W_per_m_K2_s": {"300 K": 21, "600 K": 31, "900 K": 34}, "doping_at_that_power_factor_per_cm3": {"300 K": 2e+20, "600 K": 3e+20, "900 K": 4e+20}, "seebeck_coefficient_at_that_power_factor_microvolt_per_K": {"300 K": 170, "600 K": 186, "900 K": 190}, "gap_of_these_bands_eV": 2.92}, "ground_state": {"method": "r²SCAN", "program": "dft", "energy_above_hull_meV_per_atom": 54, "magnetic_order": "none"}, "notes_on_the_results": {"notes": ["The bands are r²SCAN's, corrected by a fit to HSE06's own levels at 38 k-points. Near the edges the fit misses a point that is left out of it by about 1 meV, on average.", "The bands have a gap of 2.92 eV, against a gap of 2.46 eV in r²SCAN with spin–orbit coupling.", "Within 0.3 eV of their top, the valence bands have maxima at the zone-boundary point k = (0.5, 0.5, 0.5) (2 valleys). Here k is in the reciprocal axes of the conventional cell. Valleys with a barrier of under 15 meV between them count as one.", "The values without an axis are for grains of all orientations side by side. It can conduct under 5% as well in the plane of a and b as it does at best, so the coefficient there is of little use."]}, "run_times": {"this_property": ["r²SCAN+SOC single point with band energies, 7 runs (10 atoms, 45 k-points): from 6 s (bands at 6 k-points) to 51 s (bands at 128 k-points) on 16 vCPUs, summing to 2.7 min.", "Gaussian-process model of a hybrid's correction to the bands, 3 runs: 2 s each on 4 vCPUs (Intel Xeon), summing to 6 s.", "HSE06+SOC single point with band energies, 2 runs (10 atoms, 3×3×3 k-mesh, light settings): 1.9 min (bands at 14 k-points) and 1.9 min (bands at 18 k-points) on 16 vCPUs (Intel Xeon).", "BoltzTraP2, band interpolation and Boltzmann transport (10 atoms, 16 bands, 399 irreducible k-points): 6 s on 4 vCPUs (Intel Xeon).", "BoltzTraP2, band interpolation and search for valleys (10 atoms, 16 bands, 399 irreducible k-points): 3 s on 4 vCPUs (Intel Xeon).", "Together these used 1.7 vCPU-hours."]}}